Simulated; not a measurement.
{"formula": "CrRh3Ga2", "space_group": "Cmmm", "property": "orbital make-up of the electronic states", "method": {"name": "r²SCAN, with Löwdin's projections of the states", "program": "our DFT code", "known_error": "In our tests on 61 crystals, our DFT code and VASP agreed within 0.05 eV on a centre and 1 point on a share nine times in ten, but another choice of orbitals often changes a share by 10 to 60% of itself, and typically moves a centre by 0.1 eV, or by 0.3 for an early metal's d and 0.7 for a metal's p."}, "notes": ["Our DFT code projects the states on free atoms' orbitals, made orthogonal by Löwdin's method, and our own script averages over energy, so counts and shares are approximate.", "A shell's centre is the mean energy of the middle 80% of its filled states, over all its element's atoms, and its marks are the means around their 10% and 90% points. Its count includes its share of the bonds, so a formally empty shell has one too.", "Energies are from the Fermi level, and states are counted down to −12 eV, or −17 for Cr 3d, Ga 4s and Ga 4p. A shell may have gaps between its marks, so its centre is a mean and needn't be a level. Weight in a distant band can pull a mark far out, and the centre too.", "Densities of states are of both spins, and are converged to about 5%, except beside narrow peaks and in dips. Those at the Fermi level are averaged over about 0.1 eV, so beside a steep edge they take in its tail.", "The rest of the states lies in shells that aren't named, such as most elements' outer s, or in no orbital, as between the atoms. Most metals' empty p shells aren't projected on, so their neighbours' counts and shares take in part of that weight.", "The remaining notes are on the crystal's structure and ground state.", "r²SCAN puts the magnetic metals Cr, Fe and Co too low in energy beside many of their compounds, so one that has been made can seem unstable, most of all where that element is among its competing phases.", "r²SCAN can give a metal moments that are too large, or that the real one lacks, and can choose the wrong order."], "structure": {"cell": {"a": 4.248, "b": 12.724, "c": 6.057}, "sites": [["Cr", "4i", 0, 0.1697, 0], ["Rh", "4k", 0, 0, 0.2544], ["Rh", "8n", 0, 0.3362, 0.2589], ["Ga", "2b", 0.5, 0, 0], ["Ga", "2c", 0.5, 0, 0.5], ["Ga", "4j", 0, 0.168, 0.5]], "relaxed_in": "r²SCAN", "starting_structure": "a calculated one from the Alexandria database"}, "values": {"filled_shells": {"Cr 3d": {"electrons_per_atom": 4.8, "centre_eV": -2.05, "lower_mark_eV": -4.5, "upper_mark_eV": -0.4}, "Rh 4d": {"electrons_per_atom": 8.4, "centre_eV": -2.95, "lower_mark_eV": -5.1, "upper_mark_eV": -1.2}, "Ga 4s": {"electrons_per_atom": 1.0, "centre_eV": -7.81, "lower_mark_eV": -9.9, "upper_mark_eV": -3.6}, "Ga 4p": {"electrons_per_atom": 2.1, "centre_eV": -4.37, "lower_mark_eV": -7.9, "upper_mark_eV": -1.5}}, "states_at_the_fermi_level_per_eV_per_atom": 0.68, "mean_states_per_eV_per_atom_in_ranges_from_the_fermi_level": {"−1.5 to 0 eV": 0.7, "−0.3 to 0 eV": 0.75, "0 to 0.3 eV": 0.45, "0 to 1.5 eV": 0.49}, "shares_at_the_fermi_level_percent": {"Rh 4d": 55, "Cr 3d": 37, "Ga 4p": 5, "Ga 4s": 1, "the rest": 2}, "states_at_the_fermi_level_per_eV_per_atom_of_its_element": {"Cr 3d": 1.52, "Rh 4d": 0.75, "Ga 4s": 0.015, "Ga 4p": 0.097}}, "ground_state": {"method": "r²SCAN", "program": "our DFT code", "energy_above_hull_meV_per_atom": 27, "magnetic_order": "antiferromagnetic"}, "notes_on_the_results": {"notes": ["Within 1.5 eV of the Fermi level the density of states, per eV and atom and averaged over about 0.1 eV, is highest (1.07) at the lower end of that range. Within 1.5 eV of the Fermi level it is lowest (0.31) at −0.45 eV.", "The remaining notes are on the crystal's structure and ground state.", "The crystal lies 27 meV per atom above another structure of this formula, one built by analogy with a form of TmRh₃Ga₂, in space group P-3m1."]}, "run_times": {"this_property": ["Our DFT code, r²SCAN single point with density of states (12 atoms, 486 k-points, 2,816-point k-mesh for the density of states, spin-polarised): 6.9 min on 16 vCPUs (Intel Xeon)."]}}